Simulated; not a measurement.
{"formula": "CoVI6", "space_group": "C2/m", "property": "band gap", "method": {"name": "HSE06, without phonons or spin–orbit coupling", "program": "dft", "known_error": "In our tests HSE06 left no gap in two magnets that are measured to have one of about 1 eV or more."}, "notes": ["The calculation keeps the crystal's symmetry, so it could miss a gap that needs orbitals or charges to order, or atoms to pair.", "The remaining notes are on the crystal's structure and ground state.", "r²SCAN+U+rVV10 can choose the wrong magnetic order, or give one to a crystal that really has none."], "caution": "The crystal's structure or ground state is in some doubt; see the notes after the results.", "values": {"band_gap_eV": 0.0, "sizes_of_the_largest_moments_within_atomic_spheres_μB": {"Co": 2.6, "V": 1.98}}, "structure": {"cell": {"a": 6.918, "b": 11.766, "c": 6.707, "beta": 90.29}, "sites": [["Co", "2a", 0, 0, 0], ["V", "2c", 0, 0, 0.5], ["I", "4i", 0.321, 0, 0.7475], ["I", "8j", 0.1559, 0.1622, 0.2527]], "relaxed_in": "r²SCAN+U+rVV10 (U = 2.3 eV on Co and 1 eV on V)", "starting_structure": "a calculated one from the Alexandria database"}, "ground_state": {"method": "r²SCAN+U+rVV10", "program": "dft", "energy_above_hull_meV_per_atom": 92, "band_gap_eV": 0.0, "band_gap_with_spin_orbit_eV": 0.0, "magnetic_order": "ferromagnetic"}, "notes_on_the_results": {"notes": ["It isn't counted as a half-metal in HSE06: the minority spin has a gap of 2.52 eV, but the Fermi level lies at or beyond its lower edge.", "The remaining notes are on the crystal's structure and ground state.", "The crystal's relaxation moved far from the starting structure.", "The crystal comes out as a metal with its U, which suits insulators: a U favours moments, and an order of charges or orbitals that would open a gap can be missed."]}, "run_times": {"this_property": ["HSE06 single point with band energies (8 atoms, 4×4×4 k-mesh, bands at 6 k-points, spin-polarised): 2.3 min on 16 vCPUs (Intel Xeon).", "HSE06 single point with band energies (8 atoms, 4×4×4 k-mesh, bands at 6 k-points, spin-polarised): 76 s on 32 vCPUs (Intel Xeon).", "PBEsol+U single point, 6 runs (8 atoms, 12 k-points, spin-polarised): 7 to 25 s each on 4 vCPUs, summing to 99 s.", "PBEsol+U search for the lowest filling of the orbitals (8 atoms, 12 k-points, spin-polarised, light settings): 3.8 min on 4 vCPUs (Intel Xeon).", "Together these used 99 vCPU-minutes."]}}